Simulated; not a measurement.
{"formula": "Y2Co4GaGe3", "space_group": "P-4m2", "property": "orbital make-up of the electronic states", "method": {"name": "r²SCAN, with Löwdin's projections of the states", "program": "our DFT code", "known_error": "In our tests on 61 crystals, our DFT code and VASP agreed within 0.05 eV on a centre and 1 point on a share nine times in ten, but another choice of orbitals often changes a share by 10 to 60% of itself, and typically moves a centre by 0.1 eV, or by 0.3 for an early metal's d and 0.7 for a metal's p."}, "notes": ["Our DFT code projects the states on free atoms' orbitals, made orthogonal by Löwdin's method, and our own script averages over energy, so counts and shares are approximate.", "A shell's centre is the mean energy of the middle 80% of its filled states, over all its element's atoms, and its marks are the means around their 10% and 90% points. Its count includes its share of the bonds, so a formally empty shell has one too.", "Energies are from the Fermi level, and states are counted down to −12 eV, or −17 for Y 4d, Ga 4s, Ga 4p, Ge 4s and Ge 4p. A shell may have gaps between its marks, so its centre is a mean and needn't be a level. Weight in a distant band can pull a mark far out, and the centre too.", "Densities of states are of both spins, and are converged to about 5%, except beside narrow peaks and in dips. Those at the Fermi level are averaged over about 0.1 eV, so beside a steep edge they take in its tail.", "The rest of the states lies in shells that aren't named, such as most elements' outer s, or in no orbital, as between the atoms. Most metals' empty p shells aren't projected on, so their neighbours' counts and shares take in part of that weight.", "The d shell of Y is wide enough to take in part of the neighbours' states, so its weight in the filled states and at the Fermi level can be too high.", "The remaining notes are on the crystal's structure and ground state.", "r²SCAN puts the magnetic metals Cr, Fe and Co too low in energy beside many of their compounds, so one that has been made can seem unstable, most of all where that element is among its competing phases.", "r²SCAN can give a metal moments that are too large, or that the real one lacks, and can choose the wrong order."], "caution": "The crystal's structure or ground state is in some doubt; see the notes after the results.", "structure": {"cell": {"a": 4.009, "c": 9.838}, "sites": [["Y", "2g", 0, 0.5, 0.253], ["Co", "1a", 0, 0, 0], ["Co", "1b", 0.5, 0.5, 0], ["Co", "2g", 0, 0.5, 0.6307], ["Ga", "1c", 0.5, 0.5, 0.5], ["Ge", "1d", 0, 0, 0.5], ["Ge", "2g", 0, 0.5, 0.8677]], "relaxed_in": "r²SCAN", "starting_structure": "a calculated one from the Alexandria database"}, "values": {"filled_shells": {"Y 4d": {"electrons_per_atom": 2.1, "centre_eV": -2.71, "lower_mark_eV": -7.9, "upper_mark_eV": -0.4}, "Co 3d": {"electrons_per_atom": 7.9, "centre_eV": -1.8, "lower_mark_eV": -3.6, "upper_mark_eV": -0.6}, "Ga 4s": {"electrons_per_atom": 1.2, "centre_eV": -6.84, "lower_mark_eV": -10.2, "upper_mark_eV": -2.8}, "Ga 4p": {"electrons_per_atom": 2.3, "centre_eV": -3.55, "lower_mark_eV": -9.1, "upper_mark_eV": -0.7}, "Ge 4s": {"electrons_per_atom": 1.4, "centre_eV": -9.21, "lower_mark_eV": -10.6, "upper_mark_eV": -4.9}, "Ge 4p": {"electrons_per_atom": 3.1, "centre_eV": -3.42, "lower_mark_eV": -5.7, "upper_mark_eV": -1.1}}, "states_at_the_fermi_level_per_eV_per_atom": 0.71, "mean_states_per_eV_per_atom_in_ranges_from_the_fermi_level": {"−1.5 to 0 eV": 1.23, "−0.3 to 0 eV": 0.7, "0 to 0.3 eV": 0.62, "0 to 1.5 eV": 0.53}, "shares_at_the_fermi_level_percent": {"Co 3d": 54, "Y 4d": 19, "Ge 4p": 14, "Ga 4p": 6, "Ge 4s": 1, "the rest": 6}, "states_at_the_fermi_level_per_eV_per_atom_of_its_element": {"Y 4d": 0.66, "Co 3d": 0.96, "Ga 4s": 0.035, "Ga 4p": 0.45, "Ge 4s": 0.029, "Ge 4p": 0.32}}, "ground_state": {"method": "r²SCAN", "program": "our DFT code", "energy_above_hull_meV_per_atom": 69, "magnetic_order": "antiferromagnetic"}, "notes_on_the_results": {"notes": ["Within 1.5 eV of the Fermi level the density of states, per eV and atom and averaged over about 0.1 eV, is highest (1.74) at −0.95 eV. It stays above half of that from −2.23 to −0.58 eV, which reaches beyond those 1.5 eV. Within 1.5 eV of the Fermi level it is lowest (0.38) at +1.45 eV.", "The remaining notes are on the crystal's structure and ground state.", "In its magnetic order, a distortion strains the crystal by up to 0.5% and shifts atoms by up to 0.02 Å, which is averaged out in the structure that is given."]}, "run_times": {"this_property": ["Our DFT code, r²SCAN single point with density of states (20 atoms, 168 k-points, 1,008-point k-mesh for the density of states, spin-polarised): 16 min on 16 vCPUs (AMD EPYC)."]}}